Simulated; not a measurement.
{"formula": "Ir2Zn11", "space_group": "I-43m", "property": "vacancy", "of": {"defect": "Ir vacancy", "charge": 0}, "method": {"name": "r²SCAN supercell, relaxed in a fixed cell", "program": "dft", "known_error": "In 25 pure metals the vacancy's energy was 0.3 eV from the measured one on average and up to 1.1 eV off; no alloy or metallic compound was checked, and of magnetic compounds only two oxides, whose O vacancies were 0.3 and 0.9 eV too high."}, "notes": ["It is in a supercell of 104 atoms that repeats every 12.8 Å.", "In the compound the chemical potential of Ir is at most its element's, and wherever it is lower, the vacancy costs less by as much.", "The values leave out spin–orbit coupling."], "values": {"formation_energy_with_its_atom_put_in_its_element_eV": 1.58, "the_same_with_no_atom_moved_eV": 1.92, "element_as": "fcc Ir (space group Fm-3m)", "change_of_net_moment_muB": 0.0}, "structure": {"cell": {"a": 9.019}, "sites": [["Ir", "8c", 0.1734, 0.1734, 0.1734], ["Zn", "8c", 0.3945, 0.3945, 0.3945], ["Zn", "12e", 0.3567, 0, 0], ["Zn", "24g", 0.1916, 0.1916, 0.4578]], "relaxed_in": "r²SCAN", "starting_structure": "a measured one from the Crystallography Open Database"}, "ground_state": {"method": "r²SCAN", "program": "dft", "energy_above_hull_meV_per_atom": 0, "magnetic_order": "none"}, "notes_on_the_results": {"notes": ["Relaxing moves the nearest atoms: 12 Zn by 0.03 to 0.19 Å inwards.", "A learned potential (PET-OMat) gave DFT its first guess, and found no other low minimum by pushing the atoms around this vacancy."]}, "run_times": {"this_property": ["The learned potential PET-OMat, relaxations of a supercell with a vacancy (103 atoms, 1 defect position): 63 s on 16 vCPUs (AMD EPYC).", "r²SCAN relaxation in a fixed cell, 2 runs (16 k-points, 4 steps): 55 s (104 atoms) and 60 s (103 atoms) on 16 vCPUs (AMD EPYC).", "r²SCAN single point, 5 runs: from 31 s (26 atoms, 500 k-points) to 3.5 min (103 atoms, 5×5×5 k-mesh) on 16 vCPUs (AMD EPYC), summing to 7.4 min.", "r²SCAN single point (26 atoms, 4×4×4 k-mesh): 17 s on 4 vCPUs (AMD EPYC).", "Together these used 2.8 vCPU-hours.", "Its runs, timed or not, include those on the perfect crystal, but not any shared ones behind its element's energy."]}}